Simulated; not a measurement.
{"formula": "YZr3Al8", "space_group": "R3m", "property": "electric field gradients and quadrupole couplings", "method": {"name": "r²SCAN", "program": "dft", "known_error": "In our tests on 74 crystals, none a known magnet or with a U, 83 quadrupole couplings lay typically 10% from the measured ones, but small ones can be far off, and in four salts with nearly degenerate d orbitals Fe's Mössbauer splittings were mostly 1.6 to 3 times too large."}, "notes": ["The gradients are for atoms at rest. Vzz is the tensor's principal value of largest size. A coupling is the size of eQVzz/h, for the isotope's tabulated quadrupole moment Q (Stone, IAEA, INDC(NDS)-0833, 2021). A site's number counts its element's sites in the structure's order.", "The gradients are those of the magnetic state, whose order, uneven filling of the orbitals or slight distortion can give a site a gradient or an asymmetry that the structure's symmetry forbids. Where it makes a site's atoms differ, the largest is given. An NQR line leaves out the hyperfine field of that order, which would split it."], "caution": "Some of these results are doubtful; see the notes after them.", "values": {"sites": {"Y": {"Vzz_1e21_V_per_m2": -0.73, "asymmetry": 0.0}, "Zr1": {"Vzz_1e21_V_per_m2": 0.9, "asymmetry": 0.0, "isotope": "91Zr", "quadrupole_coupling_size_MHz": 3.83, "highest_NQR_line_MHz": 1.15}, "Zr2": {"Vzz_1e21_V_per_m2": 0.15, "asymmetry": 0.0, "isotope": "91Zr", "quadrupole_coupling_size_MHz": 0.646, "highest_NQR_line_MHz": 0.194}, "Zr3": {"Vzz_1e21_V_per_m2": -1.19, "asymmetry": 0.0, "isotope": "91Zr", "quadrupole_coupling_size_MHz": 5.06, "highest_NQR_line_MHz": 1.52}, "Al1": {"Vzz_1e21_V_per_m2": 1.07, "asymmetry": 0.0, "Vzz_axis": "along c", "isotope": "27Al", "quadrupole_coupling_size_MHz": 3.78, "highest_NQR_line_MHz": 1.13}, "Al2": {"Vzz_1e21_V_per_m2": 0.5, "asymmetry": 0.0, "Vzz_axis": "along c", "isotope": "27Al", "quadrupole_coupling_size_MHz": 1.75, "highest_NQR_line_MHz": 0.526}, "Al3": {"Vzz_1e21_V_per_m2": 0.76, "asymmetry": 0.51, "Vzz_axis": "at 37° to its shortest bond (to Al)", "isotope": "27Al", "quadrupole_coupling_size_MHz": 2.7, "highest_NQR_line_MHz": 0.775}, "Al4": {"Vzz_1e21_V_per_m2": 0.78, "asymmetry": 0.31, "Vzz_axis": "at 33° to its shortest bond (to Al)", "isotope": "27Al", "quadrupole_coupling_size_MHz": 2.78, "highest_NQR_line_MHz": 0.819}}}, "structure": {"cell": {"a": 5.362, "c": 26.325}, "sites": [["Y", "3a", 0, 0, 0], ["Zr", "3a", 0, 0, 0.1264], ["Zr", "3a", 0, 0, 0.5005], ["Zr", "3a", 0, 0, 0.6232], ["Al", "3a", 0, 0, 0.3122], ["Al", "3a", 0, 0, 0.8128], ["Al", "9b", 0.1663, 0.8337, 0.3976], ["Al", "9b", 0.1676, 0.8324, 0.8945]], "relaxed_in": "r²SCAN", "starting_structure": "a calculated one, made by putting other elements into a structure from the Materials Project or the Crystallography Open Database and relaxing it with the learned potential PET-OMat"}, "ground_state": {"method": "r²SCAN", "program": "dft", "energy_above_hull_meV_per_atom": 22, "magnetic_order": "ferromagnetic", "kind_of_order_is_decided_in_this_method": false}, "notes_on_the_results": {"notes": ["By Löwdin's projections, Al1's p orbital along the axis of Vzz holds 0.67 electrons, and the two across it 0.84 each on average; Al3's p orbital along the axis of Vzz holds 0.68 electrons, and the two across it 0.84 each on average; Al4's p orbital along the axis of Vzz holds 0.68 electrons, and the two across it 0.84 each on average. These counts move charge from anions to cations, so they compare only between sites with like neighbours, and to about 0.03 electron. In our tests an imbalance of under 0.2 electron followed the gradient poorly.", "At Y, Zr1, Zr2 and Zr3, a coarser mesh of k-points may change the gradient by up to a quarter, or by 0.04 × 10²¹ V/m² where it is small.", "The remaining notes are on the crystal's structure and ground state.", "The magnetic order is undecided, since the lowest states are too close to rank with confidence. DFT often gives a metal weak moments that the real one lacks, so this one's may not be real."]}, "run_times": {"this_property": ["r²SCAN single point with electric field gradients, 2 runs (12 atoms, spin-polarised): 36 s (500 k-points) and 45 s (864 k-points) on 16 vCPUs (AMD EPYC).", "r²SCAN single point (12 atoms, 500 k-points, spin-polarised): 29 s on 16 vCPUs (AMD EPYC).", "Together these used 29 vCPU-minutes."]}}